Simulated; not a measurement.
{"formula": "LaMgReO6", "space_group": "P312", "property": "Bader charges", "method": {"name": "r²SCAN, with Bader's analysis of the density", "program": "our DFT code", "known_error": "In our tests on over 100 crystals, our DFT code's and VASP's mean charges of an element differed by 0.01 e in the median, and by about 0.3 e at most, in perchlorates, where our DFT code's match a calculation with all the electrons."}, "notes": ["A Bader charge is not an oxidation state: in a salt it's usually smaller, and in an alloy it also counts how the atoms share the space.", "Our own script averages the atoms' charges, and gives any maximum of the density on a bond between two like atoms of a non-metal or metalloid to those atoms.", "The values leave out spin–orbit coupling.", "The remaining notes are on the crystal's structure and ground state.", "The gap in r²SCAN is typically 20 to 30% too narrow, by our tests."], "structure": {"cell": {"a": 5.2, "c": 5.117}, "sites": [["La", "1a", 0, 0, 0], ["Mg", "1d", "1/3", "2/3", 0.5], ["Re", "1f", "2/3", "1/3", 0.5], ["O", "6l", 0.3843, 0.0258, 0.7092]], "relaxed_in": "r²SCAN", "starting_structure": "a calculated one from the Alexandria database"}, "values": {"mean_charges_e": {"La": 2.31, "Mg": 1.76, "Re": 3.15, "O": -1.2}, "mean_basin_volumes_Å3": {"La": 19.2, "Mg": 4.5, "Re": 8.5, "O": 14.6}}, "ground_state": {"method": "r²SCAN", "program": "our DFT code", "energy_above_hull_meV_per_atom": 29, "magnetic_order": "none"}, "run_times": {"this_property": ["Our DFT code, r²SCAN single point with Bader charges (9 atoms, 392 k-points): 22 s on 4 vCPUs (Intel Xeon)."]}}